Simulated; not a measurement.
{"formula": "CsFe4HC13O13", "space_group": "Cc", "property": "relaxed structure and formation energy", "method": {"name": "r²SCAN+rVV10", "program": "dft", "known_error": "On molecular and organic crystals with hydrogen in our tests, none with a Hubbard U, it put 14 formation energies 0.1 eV per atom below their measured enthalpies, and made volumes 5% too small, on average. Its competing phases and elements may have used any of our builds. Put on one zero, their energies agreed within 0.13 meV per atom in nine of ten, but about one magnetic run in fifty ended in another state."}, "notes": ["The hull is built from a list of measured and predicted phases of these elements, in the same method. Most of those were relaxed by a learned potential and then loosely by DFT, which in a few left the potential's cell as it was.", "In our tests the cohesive energies of 22 transition metals missed by 0.4 eV per atom on average, and a compound carries its elements' errors in proportion.", "A label such as Fe1 counts that element's sites, in the structure's order.", "Our list of phases has no other structure of this formula, so none was compared.", "The gap in r²SCAN+rVV10 is typically 20 to 30% too narrow, by our tests."], "caution": "Some of these results are doubtful; see the notes after them.", "values": {"formation_energy_eV_per_atom": -0.726, "energy_above_hull_meV_per_atom": 389, "cohesive_energy_eV_per_atom": 5.73, "band_gap_eV": 1.75, "gap_is_direct": true, "least_direct_gap_eV": 1.75, "density_g_per_cm3": 2.49, "volume_Å3_per_atom": 15.03, "magnetic_order": "none", "dimensions_of_bonding": 3, "is_polar": true, "nearest_neighbours_Å": {"C–O": 1.15, "Fe–H": 1.64, "Fe–C": 1.73, "Cs–O": 2.97}, "neighbours": {"Cs": "9 O at 2.97 to 3.33 Å [1 more O at 3.75 Å]", "Fe1 and Fe4": "1 H at 1.64 to 1.67 Å, 4 C (3 at 1.74 to 1.76 and 1 at 2.06 to 2.10 Å) and 3 Fe at 2.59 to 2.64 Å", "Fe2": "5 C (4 at 1.73 to 1.85 and 1 at 2.44 Å) and 2 Fe at 2.59 and 2.64 Å [1 more C at 2.79 Å]", "Fe3": "4 C (1 at 1.73, 2 at 1.77 and 1 at 2.11 Å), 1 O at 2.00 Å and 2 Fe at 2.61 and 2.64 Å", "H": "2 Fe at 1.64 and 1.67 Å (103° apart)", "C1, C3, C5, C6, C7, C8, C9, C10, C11, C12 and C13": "1 O at 1.15 to 1.16 Å and 1 Fe at 1.73 to 1.78 Å (O–C–Fe 172 to 180°)", "C2": "1 O at 1.26 Å and 4 Fe at 1.85 to 2.11 Å", "C4": "1 O at 1.16 Å and 2 Fe at 1.75 and 2.44 Å", "O1, O3, O4, O6, O7, O8 and O12": "1 C at 1.15 to 1.16 Å and 1 Cs at 2.97 to 3.20 Å", "O2, O5, O9 and O10": "1 C at 1.15 Å", "O11": "1 C at 1.15 Å and 1 Cs at 3.33 Å", "O13": "1 C at 1.26 Å, 1 Fe at 2.00 Å (C–O–Fe 77°) and 1 Cs at 3.16 Å"}, "shortest_distances_of_other_pairs_Å": {"Cs–C": 3.68}, "lowest_mixture_of_other_formulas": [{"formula": "CsFe(CO3)2", "space_group": "R-3", "share_of_atoms": 0.312, "formation_energy_eV_per_atom": -1.692, "structure_is_by_analogy": true}, {"formula": "C", "share_of_atoms": 0.312}, {"formula": "Fe2O3", "space_group": "R-3c", "share_of_atoms": 0.234, "formation_energy_eV_per_atom": -1.735, "structure_is_from": "the Materials Project"}, {"formula": "CO2", "space_group": "Pa-3", "share_of_atoms": 0.094, "formation_energy_eV_per_atom": -1.384, "structure_is_from": "the Materials Project"}, {"formula": "H2O", "space_group": "R-3", "share_of_atoms": 0.047, "formation_energy_eV_per_atom": -1.067, "structure_is_from": "the Materials Project"}], "energy_above_that_mixture_meV_per_atom": 389}, "structure": {"cell": {"a": 9.373, "b": 13.875, "c": 14.816, "beta": 92.89}, "sites": [["Cs", "4a", 0.0005, 0.0473, 0.0022], ["Fe", "4a", 0.0158, 0.3293, 0.6935], ["Fe", "4a", 0.2092, 0.2874, 0.8182], ["Fe", "4a", 0.3033, 0.2523, 0.2715], ["Fe", "4a", 0.4702, 0.1267, 0.3599], ["H", "4a", 0.4915, 0.0762, 0.2612], ["C", "4a", 0.0051, 0.2303, 0.6209], ["C", "4a", 0.0246, 0.2398, 0.8047], ["C", "4a", 0.105, 0.4504, 0.9034], ["C", "4a", 0.1895, 0.3666, 0.6713], ["C", "4a", 0.1792, 0.2709, 0.356], ["C", "4a", 0.2141, 0.1556, 0.2205], ["C", "4a", 0.2357, 0.2398, 0.926], ["C", "4a", 0.2321, 0.3361, 0.1908], ["C", "4a", 0.3037, 0.1965, 0.7643], ["C", "4a", 0.3316, 0.0429, 0.3652], ["C", "4a", 0.348, 0.3755, 0.8243], ["C", "4a", 0.4369, 0.0862, 0.1178], ["C", "4a", 0.432, 0.1848, 0.4611], ["O", "4a", 0.0023, 0.1653, 0.5724], ["O", "4a", 0.0916, 0.2799, 0.4069], ["O", "4a", 0.1469, 0.0944, 0.1869], ["O", "4a", 0.1806, 0.493, 0.4374], ["O", "4a", 0.1833, 0.3892, 0.1385], ["O", "4a", 0.2436, 0.014, 0.8723], ["O", "4a", 0.2458, 0.2079, 0.9979], ["O", "4a", 0.2869, 0.3962, 0.6343], ["O", "4a", 0.3674, 0.1378, 0.7295], ["O", "4a", 0.3909, 0.0291, 0.0683], ["O", "4a", 0.4073, 0.2228, 0.5276], ["O", "4a", 0.444, 0.4272, 0.8308], ["O", "4a", 0.4617, 0.3384, 0.3179]], "relaxed_in": "r²SCAN+rVV10", "before_relaxation": {"source": "a measured one from the Crystallography Open Database", "space_group": "Cc", "cell": {"a": 9.621, "b": 14.248, "c": 14.974, "beta": 92.2}, "sites": [["Cs", "4a", 0, 0.0494, 0], ["Fe", "4a", 0.0167, 0.3246, 0.694], ["Fe", "4a", 0.2082, 0.291, 0.8169], ["Fe", "4a", 0.3103, 0.2521, 0.2779], ["Fe", "4a", 0.4742, 0.1246, 0.3576], ["H", "4a", 0.4992, 0.11, 0.2656], ["C", "4a", 0.0082, 0.2227, 0.6243], ["C", "4a", 0.0282, 0.2402, 0.8086], ["C", "4a", 0.1012, 0.4595, 0.8984], ["C", "4a", 0.1832, 0.3573, 0.6629], ["C", "4a", 0.1882, 0.26, 0.3685], ["C", "4a", 0.2132, 0.1642, 0.2203], ["C", "4a", 0.2372, 0.2443, 0.9261], ["C", "4a", 0.2382, 0.3428, 0.2049], ["C", "4a", 0.3022, 0.2012, 0.7637], ["C", "4a", 0.3302, 0.0455, 0.3622], ["C", "4a", 0.3392, 0.3824, 0.8184], ["C", "4a", 0.4332, 0.0945, 0.1167], ["C", "4a", 0.4492, 0.1792, 0.4654], ["O", "4a", 0.0042, 0.1552, 0.5847], ["O", "4a", 0.1067, 0.2698, 0.4185], ["O", "4a", 0.1444, 0.1111, 0.1817], ["O", "4a", 0.1735, 0.4842, 0.43], ["O", "4a", 0.1932, 0.4001, 0.1625], ["O", "4a", 0.2393, 0.0041, 0.8703], ["O", "4a", 0.2504, 0.2171, 0.995], ["O", "4a", 0.2769, 0.3832, 0.6219], ["O", "4a", 0.3592, 0.14, 0.7321], ["O", "4a", 0.3875, 0.0417, 0.0695], ["O", "4a", 0.4272, 0.2143, 0.5297], ["O", "4a", 0.427, 0.4343, 0.8225], ["O", "4a", 0.4662, 0.3316, 0.3255]]}}, "measured": ["Measured at 295 K: a = 9.621 Å, b = 14.248 Å, c = 14.974 Å and β = 92.20° (Femoni et al., Dalton transactions, 2011; COD 7016492). The relaxed volume is 6.2% smaller. In the measured cell, the relaxed fractional coordinates put the farthest atom 0.49 Å from its measured place. One C atom's nearest O in the measured crystal lies at 1.10 Å, and in the relaxed one those two lie 1.15 Å apart. Either the calculation or the measurement may be at fault, since published coordinates are often much less sure than the cell."], "notes_on_the_results": {"notes": ["DFT reaches this structure both by itself and after a learned potential has taken the relaxation's first steps. No distortion of lower symmetry was looked for, except any that an order of spins or orbitals brings, so the crystal may be unstable against one.", "Its volume ends 6% smaller than in the measured structure from which it began.", "The formation energy is relative to bcc Cs, ferromagnetic bcc Fe, H₂ molecules, graphite and O₂ molecules.", "No moments survive from a start with parallel spins.", "The band gap is direct, at Γ. The conduction bands are as low at the zone-boundary point k = (0, 1, 0), to within 0.01 eV. Here k is in the reciprocal axes of the conventional cell."]}, "run_times": {"relaxation_and_ground_state": ["The learned potential PET-OMat, first guess at the structure, which DFT may not use (64 atoms): 42 s on 4 vCPUs (AMD EPYC).", "r²SCAN+rVV10 single point, 3 runs (64 atoms): from 29 s (12 k-points, spin-polarised) to 30 s (48 k-points) on 16 vCPUs (AMD EPYC), summing to 89 s.", "r²SCAN+rVV10 relaxation, 3 runs (64 atoms): from 17 s (12 k-points, 2 steps) to 53 s (12 k-points, 11 steps) on 16 vCPUs (AMD EPYC), summing to 1.7 min.", "r²SCAN+rVV10 single point with band energies, 2 runs (64 atoms, 12 k-points): 32 s (bands at 28 k-points) and 42 s (bands at 39 k-points) on 16 vCPUs (AMD EPYC).", "Together these used 74 vCPU-minutes."]}}